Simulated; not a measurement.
{"formula": "C14H16CdCl4N2", "space_group": "P2_1/c", "property": "relaxed structure and formation energy", "method": {"name": "r²SCAN+rVV10", "program": "dft", "known_error": "On molecular and organic crystals with hydrogen in our tests, none with a Hubbard U, it put 14 formation energies 0.1 eV per atom below their measured enthalpies, and made volumes 5% too small, on average. Its competing phases and elements may have used any of our builds. Put on one zero, their energies agreed within 0.13 meV per atom in nine of ten, but about one magnetic run in fifty ended in another state."}, "notes": ["The hull is built from a list of measured and predicted phases of these elements, in the same method. Most of those were relaxed by a learned potential and then loosely by DFT, which in a few left the potential's cell as it was.", "The formation energy leaves out zero-point energy, which matters with so much hydrogen, and in our tests those of compounds rich in N–H bonds lay 0.06 to 0.19 eV per atom below their measured enthalpies.", "An organic compound can lie far above the hull and still keep, since its bonds change only over high barriers.", "The groups are judged by their atoms' distances, and leave out bonds to metals.", "A label such as H1 counts that element's sites, in the structure's order.", "The formation energy is relative to N₂ molecules, H₂ molecules, hcp Cd, graphite and Cl₂ molecules.", "Our list of phases has no other structure of this formula, so none was compared.", "The gap in r²SCAN+rVV10 is typically 20 to 30% too narrow, by our tests."], "values": {"formation_energy_eV_per_atom": -0.271, "energy_above_hull_meV_per_atom": 145, "cohesive_energy_eV_per_atom": 4.64, "band_gap_eV": 2.75, "gap_is_direct": false, "least_direct_gap_eV": 2.78, "density_g_per_cm3": 1.76, "volume_Å3_per_atom": 11.88, "magnetic_order": "none", "covalent_groups_of_non_metals_per_formula_unit": {"C14H16N2": 1}, "dimensions_of_bonding": 2, "is_polar": false, "nearest_neighbours_Å": {"N–H": 1.04, "H–C": 1.08, "C–C": 1.35, "H–Cl": 2.11, "Cd–Cl": 2.57}, "neighbours": {"N": "3 H at 1.04 Å and 1 C at 1.45 Å", "H1, H2 and H3": "1 N at 1.04 Å, facing 1 Cl at 2.11 to 2.18 Å (N–H···Cl 157 to 170°)", "H4, H5, H6, H7 and H8": "1 C at 1.08 to 1.09 Å", "Cd": "6 Cl (2 at 2.57 and 4 at 2.64 Å) [CdCl₆ octahedron]", "C1": "2 C at 1.38 and 1.39 Å and 1 N at 1.45 Å", "C2, C3, C4, C5 and C7": "1 H at 1.08 to 1.09 Å and 2 C at 1.35 to 1.46 Å (C–C–C 119 to 127°)", "C6": "3 C (1 at 1.40, 1 at 1.41 and 1 at 1.46 Å)", "Cl1": "1 H at 2.18 Å (bonded to another atom) and 2 Cd at 2.64 Å (Cd–Cl–Cd 150°)", "Cl2": "2 H at 2.11 and 2.12 Å (bonded to other atoms) and 1 Cd at 2.57 Å"}, "lowest_mixture_of_other_formulas": [{"formula": "C", "share_of_atoms": 0.324}, {"formula": "CH4", "space_group": "I-43m", "share_of_atoms": 0.27, "formation_energy_eV_per_atom": -0.258, "structure_is_from": "the Materials Project"}, {"formula": "NH4CdCl3", "space_group": "Pnma", "share_of_atoms": 0.243, "formation_energy_eV_per_atom": -0.954, "structure_is_from": "the Materials Project"}, {"formula": "NH4Cl", "space_group": "P-43m", "share_of_atoms": 0.162, "formation_energy_eV_per_atom": -0.706, "structure_is_from": "the Materials Project"}], "energy_above_that_mixture_meV_per_atom": 145}, "structure": {"cell": {"a": 17.104, "b": 7.272, "c": 7.138, "beta": 98.02}, "sites": [["N", "4e", 0.1496, 0.0313, 0.596], ["H", "4e", 0.1108, 0.5546, 0.0127], ["H", "4e", 0.1339, 0.167, 0.5618], ["H", "4e", 0.1418, 0.0168, 0.7376], ["H", "4e", 0.2049, 0.7066, 0.862], ["H", "4e", 0.273, 0.212, 0.7747], ["H", "4e", 0.3439, 0.7385, 0.8069], ["H", "4e", 0.4111, 0.1829, 0.7218], ["H", "4e", 0.4754, 0.6584, 0.8627], ["Cd", "2a", 0, 0, 0], ["C", "4e", 0.2317, 0.004, 0.5703], ["C", "4e", 0.2507, 0.6236, 0.9403], ["C", "4e", 0.2892, 0.1135, 0.673], ["C", "4e", 0.3288, 0.64, 0.9101], ["C", "4e", 0.3669, 0.0964, 0.6416], ["C", "4e", 0.3882, 0.5295, 0.0078], ["C", "4e", 0.4684, 0.5503, 0.9644], ["Cl", "4e", 0.0207, 0.693, 0.8158], ["Cl", "4e", 0.1506, 0.0459, 0.0345]], "relaxed_in": "r²SCAN+rVV10", "before_relaxation": {"source": "a measured one from the Crystallography Open Database", "space_group": "P2_1/c", "cell": {"a": 17.079, "b": 7.358, "c": 7.274, "beta": 97.42}, "sites": [["N", "4e", 0.1482, 0.0271, 0.5886], ["H", "4e", 0.1191, 0.5489, 0.0128], ["H", "4e", 0.1336, 0.141, 0.5607], ["H", "4e", 0.1411, 0.0033, 0.7052], ["H", "4e", 0.2144, 0.6894, 0.8731], ["H", "4e", 0.2715, 0.1883, 0.76], ["H", "4e", 0.3442, 0.7146, 0.8251], ["H", "4e", 0.4025, 0.1665, 0.7116], ["H", "4e", 0.4792, 0.6367, 0.8844], ["Cd", "2a", 0, 0, 0], ["C", "4e", 0.2314, 0.0039, 0.5673], ["C", "4e", 0.2526, 0.6172, 0.9405], ["C", "4e", 0.2865, 0.1087, 0.6715], ["C", "4e", 0.3303, 0.6324, 0.9124], ["C", "4e", 0.3646, 0.0944, 0.643], ["C", "4e", 0.3877, 0.528, 0.0111], ["C", "4e", 0.4704, 0.546, 0.9684], ["Cl", "4e", 0.0221, 0.7022, 0.8055], ["Cl", "4e", 0.1482, 0.0506, 0.0282]]}}, "measured": ["Measured at 300 K: a = 17.079 Å, b = 7.358 Å, c = 7.274 Å and β = 97.42° (Chen and Beatty, Chemical communications (Cambridge, England), 2007; COD 7101615). The relaxed volume is 3.0% smaller. In the measured cell, the relaxed fractional coordinates put every atom but H within 0.11 Å of its measured place, and every H within 0.26 Å. A measured place of H is often rough, above all where it was found with X-rays, which hardly see H and put it too near the atom that it is bonded to."], "notes_on_the_results": {"notes": ["DFT reaches this structure both by itself and after a learned potential has taken the relaxation's first steps. No distortion of lower symmetry was looked for, except any that an order of spins or orbitals brings, so the crystal may be unstable against one.", "Through its 6 Cl, Cd shares corners with 4 Cd (Cd–Cl–Cd 150°). That count leaves out N and C.", "The strongest bonds, judged by their lengths, form layers and separate C₁₄H₁₆N₂ groups, and the shortest contact between those is H–Cl at 2.11 Å. Between atoms other than H it is N–Cl at 3.11 Å.", "No moments survive from a start with parallel spins.", "The band gap is indirect, from the zone-boundary point k = (0, 0.5, 0.5) to the zone-boundary point k = (0.5, 0, 0). The least direct gap lies at the zone-boundary point k = (0.5, 0, 0). Here k is in the reciprocal axes of the conventional cell."]}, "run_times": {"relaxation_and_ground_state": ["The learned potential PET-MAD, first guess at the structure, which DFT may not use (74 atoms): 26 s on 4 vCPUs (Intel Xeon).", "r²SCAN+rVV10 single point, 2 runs (74 atoms, 12 k-points, spin-polarised): 18 to 20 s each on 16 vCPUs (AMD EPYC).", "r²SCAN+rVV10 relaxation, 4 runs (74 atoms): from 12 s (9 k-points, 3 steps) to 43 s (12 k-points, 12 steps) on 16 vCPUs (AMD EPYC), summing to 1.9 min.", "r²SCAN+rVV10 single point with band energies, 2 runs (74 atoms, 12 k-points): 24 s (bands at 42 k-points) and 34 s (bands at 41 k-points) on 16 vCPUs (AMD EPYC).", "Together these used 57 vCPU-minutes."]}}